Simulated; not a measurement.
{"formula": "Na2NiF4", "space_group": "Pbca", "property": "relaxed structure and formation energy", "method": {"name": "r²SCAN+U (U = 2.4 eV on Ni)", "program": "dft", "known_error": "On oxides and halides with a U in our tests, it missed measured formation enthalpies by 0.03 eV per atom and volumes by 1% on average. Its competing phases and elements may have used any of our builds. Put on one zero, their energies agreed within 0.13 meV per atom in nine of ten, but about one magnetic run in fifty ended in another state."}, "notes": ["A learned potential took the relaxation's first steps, and DFT finished it. No distortion of lower symmetry was looked for, except any that an order of spins or orbitals brings, so the crystal may be unstable against one.", "The hull is built from a list of measured and predicted phases of these elements, in the same method. Most of those were relaxed by a learned potential and then loosely by DFT, which in a few left the potential's cell as it was.", "The energies of the metals with a U, and of O₂, F₂ and Cl₂, each have a shift that is fitted to measured formation enthalpies.", "In our tests on fluorides of Cr and Co, the method favoured the metal's higher valence by about 0.2 eV per metal atom, which bears on the energy above the hull.", "A label such as F1 counts that element's sites, in the structure's order.", "The formation energy is relative to bcc Na, Ni's fitted energy and F₂'s fitted energy.", "In our tests on five chlorides and bromides, the gap in r²SCAN with a U was up to 1.5 eV too narrow. We have tested no fluoride, whose gap may be several eV too narrow.", "r²SCAN+U can choose the wrong magnetic order, or give one to a crystal that really has none."], "values": {"formation_energy_eV_per_atom": -2.696, "energy_above_hull_meV_per_atom": 15, "band_gap_eV": 5.18, "gap_is_direct": false, "least_direct_gap_eV": 5.19, "density_g_per_cm3": 3.49, "volume_Å3_per_atom": 12.27, "magnetic_order": "antiferromagnetic", "kind_of_order_is_decided_in_this_method": true, "net_moment_μB_per_formula_unit": 0.0, "dimensions_of_bonding": 3, "is_polar": false, "nearest_neighbours_Å": {"Ni–F": 1.98, "Na–F": 2.21}, "neighbours": {"Na": "6 F at 2.21 to 2.49 Å", "Ni": "6 F (2 at 1.98 and 4 at 2.03 Å) [NiF₆ octahedron]", "F1": "1 Ni at 1.98 Å and 3 Na (1 at 2.21, 1 at 2.24 and 1 at 2.28 Å)", "F2": "2 Ni at 2.03 Å (146° apart) and 3 Na (1 at 2.27 and 2 at 2.49 Å)"}, "shortest_distances_of_other_pairs_Å": {"Na–Ni": 2.97, "Na–Na": 3.49, "Ni–Ni": 3.89}, "lowest_mixture_of_other_formulas": [{"formula": "NaNiF3", "space_group": "Pnma", "share_of_atoms": 0.571, "formation_energy_eV_per_atom": -2.61, "structure_is_from": "the Materials Project"}, {"formula": "Na6NiF8", "space_group": "Fm-3m", "share_of_atoms": 0.429, "formation_energy_eV_per_atom": -2.846, "structure_is_from": "Alexandria"}], "energy_above_that_mixture_meV_per_atom": 15}, "structure": {"cell": {"a": 5.382, "b": 5.605, "c": 11.386}, "sites": [["Na", "8c", 0.0043, 0.0696, 0.3477], ["Ni", "4a", 0, 0, 0], ["F", "8c", 0.0948, 0.035, 0.8333], ["F", "8c", 0.1944, 0.1992, 0.5367]], "relaxed_in": "r²SCAN+U (U = 2.4 eV on Ni)", "before_relaxation": {"source": "a calculated one from the Alexandria database", "space_group": "Pbca", "cell": {"a": 5.475, "b": 5.671, "c": 11.535}, "sites": [["Na", "8c", 0.0051, 0.0665, 0.3468], ["Ni", "4a", 0, 0, 0], ["F", "8c", 0.0954, 0.0361, 0.8339], ["F", "8c", 0.197, 0.2013, 0.5374]]}}, "notes_on_the_results": {"notes": ["Through its 6 F, Na shares a face with 1 Ni, edges with 1 Na and 2 Ni, and corners with 10 Na (Na–F–Na 103 to 152°) and 2 Ni. Through its 6 F, Ni shares faces with 2 Na, edges with 4 Na, and corners with 4 Na and 4 Ni (Ni–F–Ni 146°).", "Another structure of this formula, one built by analogy with a form of Na₂CuF₄, in space group Pbam, lies 15 meV per atom below the crystal. That structure has a formation energy of −2.711 eV per atom and 11.8 Å³ per atom, and is listed with 14 atoms in its primitive cell. On its own mesh of k-points, that structure's gap is 5.1 eV in r²SCAN+U (a full calculation may find another magnetic order, and a gap that differs by about 1 eV).", "Occupations of the d shells' natural orbitals, out of 1 for each spin, with U = 2.4 eV on Ni: Ni, majority 1.00 × 5 and minority 1.00 × 3, 0.12, 0.10.", "The band gap is indirect, from Γ to the zone-boundary point k = (0.5, 0.5, 0.5). The least direct gap lies at the zone-boundary point k = (0.5, 0.5, 0.5). Here k is in the reciprocal axes of the conventional cell."]}, "run_times": {"relaxation_and_ground_state": ["The learned potential PET-OMat, first guess at the structure, which DFT may not use (28 atoms): 10 s on 4 vCPUs (Intel Xeon).", "r²SCAN+U single point, 13 runs: from 13 s (28 atoms, 18 k-points, light settings) to 54 s (56 atoms, 8 k-points, spin-polarised, light settings) on 4 vCPUs (Intel Xeon), summing to 6.8 min.", "r²SCAN+U single point, 8 runs (spin-polarised): from 8 s (28 atoms, 18 k-points, light settings) to 52 s (28 atoms, 120 k-points) on 16 vCPUs (Intel Xeon), summing to 3.3 min.", "r²SCAN+U relaxation (28 atoms, 24 k-points, spin-polarised, 5 steps): 39 s on 16 vCPUs (Intel Xeon).", "r²SCAN+U single point with band energies, 2 runs (28 atoms, 120 k-points, spin-polarised): 35 s (bands at 95 k-points) and 61 s (bands at 39 k-points) on 16 vCPUs.", "Together these used 2.0 vCPU-hours."]}}